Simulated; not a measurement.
{"formula": "Ti4SnC2S", "space_group": "P-6m2", "property": "optical response and colour of a metal", "method": {"name": "r²SCAN", "program": "dft", "known_error": "In our tests on 21 metals, its reflectance near 633 nm missed the measured one by 4 percentage points in the median, but by 19 to 28 in copper, TiN and AuAl₂, and in an earlier test by 38 in VN."}, "notes": ["The spectrum is that of independent particles, without local fields or spin–orbit coupling. The free electrons' damping isn't calculated, but taken as 0.1 eV. The transitions between bands are smeared by 0.1 eV, and their lifetimes, which would smooth peaks and dips, are left out.", "A reflectance is a flat surface's at normal incidence, and the colour is that of its mirror reflection in daylight. They and ε are means over polarisations. The film is free-standing and has that mean ε, and the sunlight is AM1.5G. The sphere is far smaller than the wavelength, and a value for a range is a mean over photon energy.", "The lowest plasmon is taken as the first energy at which ε₁ rises through zero with an ε₂ under 2, or under 5 if that zero is sharp. The strongest peak of energy loss can lie far higher. Over 8 eV ε₁ often grazes zero, so the plasmon can be many eV wide, and another zero could have counted. Its energy hasn't been tested against measurement."], "structure": {"cell": {"a": 3.179, "c": 12.49}, "sites": [["Ti", "2g", 0, 0, 0.3647], ["Ti", "2h", "1/3", "2/3", 0.1857], ["Sn", "1a", 0, 0, 0], ["C", "2i", "2/3", "1/3", 0.273], ["S", "1d", "1/3", "2/3", 0.5]], "relaxed_in": "r²SCAN", "starting_structure": "a calculated one from the Open Quantum Materials Database"}, "values": {"unscreened_plasma_energy_of_free_electrons_eV": 3.18, "least_unscreened_plasma_energy_over_polarisations_eV": 2.4, "polarisation_of_plasmon_and_onset": "across c", "lowest_plasmon_eV": 20.33, "interband_onset_eV": null, "reflectance_percent": {"450 nm": 44, "550 nm": 49, "633 nm": 51, "650 nm": 51}, "permittivity_at_633_nm": {"ε1": 1.3, "ε2": 18}, "interband_ε2": {"0.5 eV": 46, "0.75 eV": 42, "1 eV": 32, "1.25 eV": 26, "1.5 eV": 28, "2 eV": 18, "3 eV": 12, "5 eV": 12}, "colour_CIELAB": {"L*": 75, "a*": 0, "b*": 6, "C*": 6}, "sunlight_absorbed_by_an_opaque_piece_percent": 47, "daylight_through_a_10_nm_film_percent": 28, "width_of_hyperbolic_range_eV": 0.0, "absorption_of_a_small_sphere_in_water_um2_per_um3": {"400 to 700 nm": 15, "700 to 1350 nm": 5.4}, "mean_interband_ε2_from_800_to_2500_nm": 34}, "ground_state": {"method": "r²SCAN", "program": "dft", "energy_above_hull_meV_per_atom": 0, "magnetic_order": "none"}, "notes_on_the_results": {"notes": ["The free electrons' plasma energy is 3.18 eV (3.5 across c and 2.4 along c). The plasmon is given for light polarised across c, where the crystal conducts best. That polarisation's ε₁ first rises through zero at 0.59 eV, but with an ε₂ of 42 that is too damped to count as a plasmon. The lowest zero that is sharp, or has little loss, is the plasmon at 20.33 eV.", "Up to 8 eV, the mean ε₂ of the transitions between bands has a local peak of 15 at 3.6 eV. For light polarised across c, the ε₂ of the transitions between bands is already over 1 at 0.3 eV, the lowest energy that is looked at, so no onset is given. A clear window, in which it stays under 1 just above the plasmon, is looked for only where the plasmon lies under 5 eV.", "At 633 nm, by axis, ε is −2.4 + 21i across c and 8.7 + 13i along c. Depending on the polarisation, it reflects 57% across c and 40% along c, a contrast of 16 points by the unrounded values.", "The absorption of a small sphere of it in water has no strong, clear peak between 0.5 and 5 eV, but rises to 42 μm² per μm³ by 5 eV. The sphere's plasmon needs ε₁ near −3.5 and a small ε₂.", "From 1.54 eV to 2.56 eV, ε₁ is negative for one polarisation and positive for another, and that is the widest of several such stretches. But to count as hyperbolic it has to be larger in size than ε₂ in both, and no such range is 0.05 eV wide. Within that stretch it comes nearest at 1.64 eV, where ε is −4.5 + 26i across c and 4.0 + 14i along c."]}, "run_times": {"this_property": ["r²SCAN single point with independent-particle optics (8 atoms, 784 k-points, 55 empty bands): 8.7 min on 4 vCPUs (AMD EPYC)."]}}